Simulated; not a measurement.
{"step": "Si–H + H in a bond of the channel → bare Si + H₂, in a cell of charge +1", "site": "a dangling bond on Si, backed by three C", "place": "0.8 Å into the 4H-SiC from interface 2, 4H-SiC(11-20) under SiO₂", "stack": "SiO₂ on 4H-SiC(11-20)", "series": ["H that takes the H off one passivated site (at H164, a dangling bond on Si, backed by three C) in a stack of SiO₂ on 4H-SiC(11-20), by that H", "the step X–H + H in a bond of the channel → bare X + H₂, in a cell of charge +1 (X is the site's own atom), at the dangling bonds in a stack of SiO₂ on 4H-SiC(11-20)"], "model": "The clean cell has 247 atoms and is 10.7 × 10.1 Å in the plane. It repeats 15 Å of 4H-SiC and 11 Å of amorphous SiO₂, with no vacuum. In the plane the 4H-SiC has r²SCAN's lattice constant (a = 3.078 Å). The film is one small, fully bonded network of about 2.2 g/cm³, which stands in for the glass. Interface 1 has seven Si–O, four C–Si and three C–O bonds to the film. Interface 2 has seven Si–O, five C–Si and two C–O bonds to the film. The cell is one of 48 networks that were annealed by switching bonds under a model of springs, with four H atoms on chosen sorts of site. The learned potential PET-MAD relaxed the lowest, and r²SCAN chose among eight for a low energy, a clean gap, a small field in the channel and a usual density. The cell was aged until 47 anneals and pushes with PET-MAD proposed nothing that r²SCAN put 0.01 eV lower. r²SCAN then relaxed its atoms and its period. A real interface has many local structures, and this is only one.", "method": "Plane-wave PAW DFT in our DFT code, with waves that fade out about a cutoff of 510 eV and end at 561, the one k-point (¼, ¼, ¼) and 0.01 eV of Gaussian smearing. A model of springs sketched routes for this step, with its possible partners and the sides from which they meet. PET-MAD and another learned potential followed those, and proposed 8 routes. The meta-GGA r²SCAN took a single point at each one's top, and relaxed the ends of each, with all atoms free in a fixed lattice. It ran a climbing-image nudged elastic band of five inner images on 2 of them, and the one with about the lowest top is given, with a preference for the named bonds and for low ends. The screened hybrid HSE06 then relaxed that route's ends and band again. The values in the double range-separated hybrid HISS are single points on HSE06's structures. A charge's periodic images are removed by this study's own solution of Komsa and Pasquarello's model for layered dielectrics. A band edge is the bulk's in the same functional, lined up by the potential in its layer. Every functional's start, top and end were solved with a search for lower electronic states. This is one step at one site of one model, and another mechanism can be lower. The energies have no vibrations, tunnelling or temperature.", "known_errors": "Against 10 measured activation energies of H₂'s reaction with dangling bonds and of the H's loss, with zero-point terms, HSE06 was 0.35 eV off on average (16% of their size). That missed our marks, but beat predicting no change between like cases. The others' mean misses were: HISS 0.36 eV (17%), r²SCAN 0.39 eV (18%). At the Si and Ge of a channel, its barriers counted from H₂ in the gas were on average 0.33 eV too low (21%), and its energies to free an H atom 0.48 eV too high (18%). Some of the measured barriers count from H₂ dissolved in the oxide, which could move that first error by 0.1 eV (6%) either way. Those are all in Si, SiGe, SiC or SiO₂, and no other material's, passivant's or step's energy was checked. In 162 cases drawn at random, a wider search from another seed found a top over 0.1 eV lower in r²SCAN for 11, by up to 1.05 eV (65% of its barrier). In 124 cases, VASP's r²SCAN barrier on the same structures differed by 0.01 eV on average (0.9%). A site alone was relaxed once from the clean stack's structure, with no search for lower forms. ", "notes": ["In HSE06 and r²SCAN the program warned that an end may lie above its minimum, which would make the barrier from it too low.", "In HSE06 and r²SCAN the top still has the end's bonds unstretched. They change between other images, where a top of their own wasn't climbed, and could be higher.", "In HSE06 the path passes a well of at least 0.66 eV, so it is more than one step, and only one of its tops was climbed.", "In HSE06 the path dips at least 0.59 eV under its start on that side of the top, so the barrier from that dip is higher.", "In r²SCAN the path passes a well of at least 0.70 eV, so it is more than one step, and only one of its tops was climbed.", "In r²SCAN the path dips at least 0.62 eV under its start on that side of the top, so the barrier from that dip is higher."], "conventions": "The reaction energy is the end's less the start's. Each is this route's own local minimum, with the reactants or the products side by side, and their lowest form can lie well under it. Atoms keep their numbers in the clean stack, but for added ones and the site's own H, which follow those, and z runs across the layers. Each near atom is given in one periodic image, so a bond may cross the cell's edge. An IAO charge is an atom's charge in our DFT code's intrinsic atomic orbitals. This thin cell's gap is wider than the bulk's, so it can hold a carrier on atoms that it would leave in a thick layer.", "bonds_in_HSE06": {"broken": ["Si9–H248", "C10–H249", "Si23–H249"], "formed": ["H248–H249"]}, "barrier_eV": {"HSE06": 0.87, "HISS": 0.92, "r²SCAN": 0.78}, "reverse_barrier_eV": {"HSE06": 1.16, "HISS": 1.21, "r²SCAN": 1.18}, "reaction_energy_eV": {"HSE06": -0.3, "HISS": -0.29, "r²SCAN": -0.4}, "eV over the neutral dangling bond alone, H₂ in the gas and a hole at the valence edge of 4H-SiC": {"start": {"HSE06": -0.85, "HISS": -1.2, "r²SCAN": -0.36}, "top": {"HSE06": 0.02, "HISS": -0.28, "r²SCAN": 0.41}, "end": {"HSE06": -1.14, "HISS": -1.49, "r²SCAN": -0.76}}, "agreement_of_the_functionals": {"spread_of_the_barrier": "0.14 eV, or 16% of HSE06's barrier", "all_give_the_reaction_energy_one_sign": true}, "paths": {"HSE06": {"distance_along_it_angstrom": [0.0, 1.98, 3.51, 6.21, 8.8, 11.16, 11.98], "uncorrected_energy_eV": [0.0, 0.07, -0.59, 0.88, -0.02, -0.15, -0.27], "lengths_angstrom": {"Si3–H249": [1.93, 2.08, 3.08, 3.61, 3.42, 4.09, 4.6], "Si9–H248": [1.46, 1.47, 1.82, 3.02, 4.25, 5.72, 5.46], "C10–H249": [1.11, 1.11, 2.52, 3.44, 3.89, 4.81, 5.37], "Si23–H249": [1.79, 2.95, 4.26, 5.31, 5.69, 6.65, 7.22], "H248–H249": [3.27, 1.78, 0.79, 0.73, 0.73, 0.73, 0.74]}}, "r²SCAN": {"distance_along_it_angstrom": [0.0, 1.91, 3.56, 6.35, 8.18, 9.8, 11.56], "uncorrected_energy_eV": [0.0, 0.08, -0.62, 0.79, 0.03, -0.2, -0.37], "lengths_angstrom": {"Si3–H249": [1.92, 2.08, 3.12, 3.57, 3.66, 3.74, 4.6], "Si9–H248": [1.46, 1.47, 1.85, 2.98, 3.79, 4.69, 5.44], "C10–H249": [1.11, 1.11, 2.57, 3.42, 3.94, 4.44, 5.36], "Si23–H249": [1.77, 2.89, 4.3, 5.29, 5.78, 6.26, 7.22], "H248–H249": [3.29, 1.77, 0.79, 0.73, 0.73, 0.73, 0.74]}}}, "hydrogen's_vibrations_in_r²SCAN": {"moving_atoms_with_all_others_held": ["H248", "H249"], "harmonic_modes_per_cm": {"start": [642, 809, 882, 1114, 2345, 2700], "top": ["403i", 389, 513, 532, 1131, 4521], "end": [313, 454, 539, 698, 770, 4483]}, "zero_point_energy_to_add_eV": {"barrier": {"H": -0.087, "D": -0.062}, "reverse_barrier": {"H": -0.011, "D": -0.007}, "reaction_energy": {"H": -0.077, "D": -0.054}}}, "rates": {"about": "Estimates as (kT/h) exp(−barrier/kT), with any zero-point term above, and with no entropy or tunnelling. They are for atoms that already lie as at that end, so the supply of a reactant isn't in them. A barrier under 0.15 eV has none, nor has a path with no top between its ends, or an end that is held or that lies over a dip. The isotope ratio is from the harmonic partition functions of the modes above. An error of 0.1 eV is a factor of 18 at 125 °C, and of 6 at 400 °C.", "reverse at 125 °C": {"log10_per_second": {"HSE06": -1.6, "HISS": -2.3, "r²SCAN": -1.9}, "spread_in_decades": 0.7, "rate_over_that_with_D_for_every_moving_H": 1.3}, "reverse at 400 °C": {"log10_per_second": {"HSE06": 4.5, "HISS": 4.2, "r²SCAN": 4.4}, "spread_in_decades": 0.3, "rate_over_that_with_D_for_every_moving_H": 1.4}}, "electrons_in_HSE06": {"gap of 4H-SiC, eV": 3.13, "start": {"iao_charges": {"H248": -0.1, "H249": 0.26, "Si9": 0.92, "Si3": 1.33, "C10": -1.09}}, "top": {"iao_charges": {"H248": -0.06, "H249": 0.07, "Si9": 1.16, "Si3": 1.3, "C10": -1.14}, "localised orbitals over the valence edge of 4H-SiC": [{"eV": 2.14, "spin": "both", "filling": 0.0, "largest_shares": {"Si9": 0.36, "C16": 0.06, "C28": 0.06}}]}, "end": {"iao_charges": {"H248": 0.01, "H249": -0.01, "Si9": 1.18, "Si3": 1.3, "C10": -1.15}, "localised orbitals over the valence edge of 4H-SiC": [{"eV": 2.21, "spin": "both", "filling": 0.0, "largest_shares": {"Si9": 0.38, "C28": 0.06, "C16": 0.06}}]}}, "ends_in_HSE06": {"start": [{"atom": "H248", "bonds_angstrom": {"Si9": 1.46}}, {"atom": "H249", "bonds_angstrom": {"C10": 1.106, "Si23": 1.785}, "bond_angles_degrees": [85.7]}, {"atom": "Si9", "bonds_angstrom": {"H248": 1.46, "C28": 1.841, "C16": 1.874, "C10": 1.904}, "bond_angles_degrees": [106.3, 107.5, 108.1, 108.3, 109.8, 116.4]}, {"atom": "Si3", "bonds_angstrom": {"O222": 1.619, "C4": 1.865, "C22": 1.869, "C10": 1.964}, "bond_angles_degrees": [100.0, 106.5, 107.8, 111.0, 112.0, 117.8]}, {"atom": "C10", "bonds_angstrom": {"H249": 1.106, "Si180": 1.893, "Si9": 1.904, "Si3": 1.964}, "bond_angles_degrees": [71.8, 95.2, 107.8, 108.1, 111.1, 154.7]}], "end": [{"atom": "H248", "bonds_angstrom": {"H249": 0.738}}, {"atom": "H249", "bonds_angstrom": {"H248": 0.738}}, {"atom": "Si9", "bonds_angstrom": {"C28": 1.789, "C10": 1.804, "C16": 1.809}, "bond_angles_degrees": [116.3, 116.7, 121.7]}, {"atom": "Si3", "bonds_angstrom": {"O222": 1.641, "C22": 1.858, "C10": 1.881, "C4": 1.883}, "bond_angles_degrees": [106.2, 107.4, 108.1, 108.5, 111.9, 114.2]}, {"atom": "C10", "bonds_angstrom": {"Si9": 1.804, "Si180": 1.856, "Si3": 1.881, "Si23": 1.894}, "bond_angles_degrees": [102.6, 104.8, 110.5, 111.5, 113.3, 113.5]}]}, "near_atoms_in_HSE06_angstrom": {"start": {"H249": [0.31, 1.1, 4.19], "H248": [0.03, -1.24, 1.93], "O200": [1.58, 0.47, 0.76], "O195": [-0.14, -0.85, -2.03], "O224": [-1.44, -1.19, 0.24], "O222": [-1.68, 1.01, 1.69], "Si173": [-0.97, -1.88, -1.14], "Si165": [-2.36, -0.43, 1.3], "O225": [-0.31, 2.3, -1.63], "O208": [2.09, -2.05, 0.18], "Si166": [2.67, -0.79, 0.99], "Si180": [1.81, 1.73, 1.75], "C10": [0.77, 1.06, 3.19], "Si9": [0.81, -0.84, 3.1], "Si3": [-1.06, 1.74, 2.99], "O192": [-3.77, -0.06, 0.55], "O214": [0.51, -3.7, 1.61], "Si174": [-1.57, 3.3, -1.43], "O227": [-2.25, -2.3, -2.0], "O226": [1.45, 3.31, 1.7], "C16": [2.59, -1.38, 2.88], "C8": [-2.69, -1.4, 2.92], "O239": [3.39, 1.56, 1.95], "O211": [-2.96, 2.54, -1.79], "C4": [-0.97, 3.61, 2.99], "C28": [-0.06, -1.45, 4.6], "O196": [-4.24, 0.34, -2.39], "Si169": [-3.52, 1.64, -3.02], "Si21": [-1.82, -0.82, 4.52], "C22": [-1.82, 1.08, 4.56], "Si23": [1.86, 1.79, 4.74], "Si41": [0.85, -0.81, 6.13], "C42": [0.86, 1.1, 6.14], "Si35": [-0.94, 1.74, 6.13]}, "top, those over 0.1 Å from the start": {"H249": [0.0, 0.0, 0.0], "H248": [-0.03, -0.53, 0.5], "O200": [1.8, 0.59, 0.63], "O195": [-0.34, -0.88, -2.03], "O224": [-1.82, -1.48, 0.22], "O222": [-1.59, 0.91, 1.74], "Si173": [-1.11, -1.99, -1.15], "Si166": [2.73, -0.73, 0.92], "Si180": [1.91, 1.77, 1.73], "C10": [0.86, 1.13, 3.14], "Si9": [1.01, -0.65, 3.34], "Si3": [-0.94, 1.69, 3.04], "O192": [-3.79, 0.04, 0.6], "O214": [0.53, -3.51, 1.66], "O227": [-2.27, -2.53, -2.1], "O239": [3.5, 1.6, 1.94], "Si23": [1.77, 1.78, 4.68]}, "end, those over 0.1 Å from the start": {"H249": [-2.32, 0.44, -1.14], "H248": [-1.61, 0.59, -1.28], "O195": [-0.03, -0.9, -1.96], "O224": [-1.28, -1.28, 0.4], "O222": [-1.62, 0.96, 1.76], "Si9": [0.99, -0.69, 3.34], "Si3": [-0.96, 1.69, 3.08], "O192": [-3.69, -0.14, 0.57], "O214": [0.54, -3.58, 1.65], "O227": [-2.22, -2.21, -1.92], "O211": [-2.99, 2.66, -1.85], "O196": [-4.33, 0.45, -2.35], "Si23": [1.76, 1.75, 4.68]}}, "other_routes_in_r²SCAN": ["Its end relaxed to quite another structure.", "Its top lies 0.37 eV under the given one's, and in it O214–H248 also forms and H248–H249 doesn't change as named.", "Its end relaxed to quite another structure.", "Its end relaxed to quite another structure.", "Its end relaxed to quite another structure.", "Its end relaxed to quite another structure."], "run_times": ["r²SCAN relaxation in our DFT code (247 atoms): 31 s on 16 vCPUs (AMD EPYC).", "r²SCAN single point with a search for lower states in our DFT code, 5 runs (246 to 248 atoms): 78 to 320 s each on 16 vCPUs (AMD EPYC, AMD EPYC 9755, Intel Xeon).", "sketches of the reaction's routes from a model of springs: 4 s on 2 vCPUs (AMD EPYC).", "searches for saddles and their ends with a learned potential, and not DFT (248 atoms): 41 s on one shared H100.", "r²SCAN single point in our DFT code, 8 runs (248 atoms): 21 to 107 s each on 16 vCPUs (AMD EPYC, Intel Xeon).", "r²SCAN relaxation of a reaction's end in our DFT code, 19 runs (246 to 248 atoms): 59 to 629 s each on 16 vCPUs (AMD EPYC, AMD EPYC 9755, Intel Xeon).", "search of the reaction's routes with the learned potential PET-MAD (248 atoms): 1,080 s on 16 vCPUs (AMD EPYC).", "r²SCAN elastic band in our DFT code, 2 runs (248 atoms): 997 to 1,282 s each on 16 vCPUs (Intel Xeon).", "HSE06 relaxation in our DFT code (247 atoms): 183 s on 16 vCPUs (AMD EPYC).", "HSE06 single point with a search for lower states in our DFT code, 2 runs (246 to 247 atoms): 23 to 29 s each on one H200.", "HSE06 relaxation of a reaction's end in our DFT code, 2 runs (248 atoms): 238 to 270 s each on 16 vCPUs (Intel Xeon).", "HSE06 elastic band in our DFT code (248 atoms): 3,396 s on 16 vCPUs (AMD EPYC).", "HSE06 single point with a search for lower states in our DFT code, 3 runs (248 atoms): 26 to 27 s each on one H100.", "HSE06 relaxation of a reaction's end in our DFT code (246 atoms): 13 s on one H200.", "HISS single point with a search for lower states in our DFT code, 3 runs (248 atoms): 40 to 58 s each on one H100.", "HISS single point with a search for lower states in our DFT code, 2 runs (246 to 247 atoms): 38 to 47 s each on one H200.", "r²SCAN displacements of hydrogen in our DFT code, 3 runs (248 atoms): 281 to 952 s each on 16 vCPUs (Intel Xeon)."]}